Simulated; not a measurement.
{"formula": "YRuF6", "space_group": "R-3", "property": "magnetic ordering temperature, exchange couplings and magnons", "method": {"name": "r²SCAN fit to collinear orders' energies, with a classical Monte Carlo", "program": "The DFT code and UppASD 6.0.2", "known_error": "On insulators in our tests, it came within a quarter of the measured ordering temperature for 8 of 17, and was mostly too high."}, "notes": ["These values belong to the calculated collinear order, which may well not be the real one, and another order would have others.", "The couplings are from the energies of collinear orders, with the relaxed crystal held. 14 runs were made, in cells of up to 32 atoms. The k-meshes have 40 to 90 points.", "The Curie–Weiss temperature is much rougher than an ordering temperature, and can have the wrong sign where couplings compete.", "A coupling's neighbours are the number of such pairs that an atom of its first site has, on average.", "With the same couplings, quantum spins S would have mean-field and Curie–Weiss temperatures (S + 1)/S times as large as these classical ones.", "The remaining notes are on the crystal's structure and ground state.", "r²SCAN can choose the wrong magnetic order, or give one to a crystal that really has none."], "caution": "Some of these results are doubtful; see the notes after them.", "structure": {"cell": {"a": 5.408, "c": 14.527}, "sites": [["Y", "3a", 0, 0, 0], ["Ru", "3b", 0, 0, 0.5], ["F", "18f", -0.0511, 0.3002, 0.9133]], "relaxed_in": "r²SCAN", "starting_structure": "a calculated one from the Open Quantum Materials Database"}, "values": {"curie_temperature_K": null, "mean_field_temperature_K": 0.52, "curie_weiss_temperature_K": 0.52, "model_keeps_the_order": true, "magnon_bandwidth_meV": 0.51, "mean_spins_with_what_they_induce_μB": {"Ru": 1.0}, "chief_couplings": [{"pair": "Ru–Ru", "distance_Å": 5.41, "neighbours": 6, "J_meV": 0.0}, {"pair": "Ru–Ru", "distance_Å": 5.76, "neighbours": 6, "J_meV": 0.03}, {"pair": "Ru–Ru", "distance_Å": 7.9, "neighbours": 6, "J_meV": -0.01}]}, "ground_state": {"method": "r²SCAN", "program": "dft", "energy_above_hull_meV_per_atom": 81, "magnetic_order": "ferromagnetic", "kind_of_order_is_decided_in_this_method": false}, "notes_on_the_results": {"notes": ["They are fitted to E = −Σ J e·e over pairs of unit vectors, so a positive J favours parallel spins. There are 4 couplings, out to 9.4 Å, which take in those of longer bonds. Of the couplings, 1 is too small to tell from none, and taken as none. The fit misses the energies by 0.00 meV per spin, where those energies span 0.13 meV per spin.", "All of one atom's couplings add up to: Ru +0.14 meV.", "In the model this order is stable against every small turn, so no spiral, canting or other order lies lower.", "In a classical Monte Carlo (UppASD) it orders at 0.26 K, against 0.52 K in mean field. In two directions or three the order has next to no stiffness against a slow twist, since its couplings are weak there, or cancel. The Monte Carlo's figure then rests on what little holds the order together, and on the shape of the sample that was simulated, so it isn't given as a value. Whether and where the real crystal orders would also depend on quantum fluctuations and on the anisotropy, which is left out.", "The magnons are from linear spin-wave theory without anisotropy, and the long waves' energy doesn't go as the square of their wavevector, so no stiffness is given for them.", "The remaining notes are on the crystal's structure and ground state.", "The magnetic order is undecided, since the lowest states are too close to rank with confidence.", "The gap depends on the order: in r²SCAN and on the same k-points, another state, with opposed spins and no net moment, has a gap that is 0.09 eV wider.", "Without a U, the gap in r²SCAN of a compound with moments on an open d shell can be several times too narrow.", "The ground state leaves out spin–orbit coupling, which is strong on Ru, and can change or remove the moments, and with them the order and any gap."]}, "run_times": {"this_property": ["r²SCAN single point, 12 runs (spin-polarised): from 14 s (16 atoms, 90 k-points) to 3.0 min (32 atoms, 48 k-points) on 16 vCPUs, summing to 8.7 min.", "r²SCAN single point, 2 runs (16 atoms, 81 k-points, spin-polarised): 22 to 30 s each on 4 vCPUs (Intel Xeon).", "UppASD, classical Heisenberg Monte Carlo temperature scan with the model's ground state and spin waves (1 spin and 9 couplings per cell, supercells of some thousands of spins): 22 s on 16 vCPUs (AMD EPYC).", "Together these used 2.5 vCPU-hours."]}}